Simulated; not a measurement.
{"formula": "K3ErSi3O8(OH)2", "space_group": "Pnma", "property": "point defect", "of": {"defect": "Zr on Er's site"}, "method": {"name": "r²SCAN supercell at one k-point, searched from several starting structures in PBEsol, corrected for its size, and set against HSE06's band edges", "program": "VASP 6.6.1, with our DFT code for the band edges and the permittivity, and pydefect 0.10.1 for the correction"}, "notes": ["Charges from +1 to −1 were calculated, in a supercell of 152 atoms whose images lie 11.7 Å apart. There, at one mean-value k-point, away from Γ, VASP relaxed eleven defect structures with PBEsol, and then, with r²SCAN, the best at each charge that the defect held. A relaxation stops, often at its first step in the second functional, once it is predicted to gain under 4 meV more in the first or 8 meV in the second, and that gain is counted. One that runs out of steps may have up to 50 meV left. The size correction (after Kumagai and Oba) uses a static permittivity of 6.5 to 12.2 by axis.", "Aligned by the mean electrostatic potential, HSE06's valence-band top lies 0.81 eV below r²SCAN's, and its conduction-band bottom 0.24 eV above r²SCAN's, whose gap is 5.49 eV with the supercell's settings. The 4f electrons of Er are held in the core, so any band edge, level or trapping that they would bring is left out. Unless it is said below, a deep level stays put while those edges move, so its depth changes by that edge's shift.", "The remaining notes are on the crystal's structure and ground state.", "Er is calculated as trivalent, with its 4f electrons held in the core, so their moment and levels are left out. Its PAW file is pslibrary's, regenerated with an added f projector that was set by agreement with VASP.", "The gap in r²SCAN is usually too narrow, but the 4f levels that are left out, above all Pr's and Tb's, can really lie inside a wide gap, and make the real one narrower still."], "caution": "Some of these results are doubtful; see the notes after them.", "structure": {"cell": {"a": 13.141, "b": 13.466, "c": 5.846}, "sites": [["K", "4c", 0.1273, 0.25, 0.0815], ["K", "8d", 0.1379, 0.0151, 0.4135], ["Er", "4c", 0.4596, 0.25, 0.9135], ["H", "8d", 0.0713, 0.0619, 0.8859], ["Si", "4c", 0.2474, 0.25, 0.5853], ["Si", "8d", 0.0986, 0.6035, 0.9126], ["O", "4c", 0.1261, 0.25, 0.5756], ["O", "4c", 0.2962, 0.25, 0.8351], ["O", "8d", 0.0313, 0.6307, 0.1354], ["O", "8d", 0.0429, 0.6305, 0.6765], ["O", "8d", 0.1305, 0.0166, 0.9133], ["O", "8d", 0.2128, 0.6532, 0.9336]], "relaxed_in": "r²SCAN", "starting_structure": "a calculated one from the Materials Project"}, "values": {"host_band_gap_eV": 6.53, "stable_charges": [1, 0], "further_charges_may_be_stable": true, "transition_levels": [{"charges": "+1/0", "above_valence_band_eV": null, "below_conduction_band_eV": null}], "formation_energy_with_fermi_level_at_valence_band_top_eV": {"+1": -3.01, "0": null}, "formation_energy_with_fermi_level_in_mid_gap_eV": 0.26, "growth_for_these_energies": {"favours_the_defect": "most", "chemical_potentials_from_elements_at_0_K_eV": {"Zr": -7.87, "Er": -7.82}, "in_equilibrium_with": ["H₂ gas at 1000 K and 1 bar", "solid KHSiO₃ from the Materials Project", "solid K₂ZrSi₂O₇ from the Materials Project"]}, "unpaired_electrons_outside_4f_shells": {"+1": 0, "0": 1}}, "ground_state": {"method": "r²SCAN", "program": "our DFT code", "energy_above_hull_meV_per_atom": 0, "magnetic_order_without_4f_moments": "none"}, "notes_on_the_results": {"notes": ["It isn't known whether the defect can turn negative.", "At a charge of +1, it has 6 O at 2.08 to 2.17 Å, where Er had 6 O at 2.19 to 2.29 Å. At a charge of 0 the defect has the localised electron. 87% of its orbital is on one Zr. The Zr's 6 bonds to O, of 2.08 to 2.17 Å, lengthen by between 0.03 and 0.14 Å.", "The following capture's numbers are only for information, and aren't settled, since the energy of one of its two charges isn't. At a charge of 0 the defect can capture a hole from the valence-band top, which frees 4.77 eV. The atoms then move, by 3.2 amu^½ Å in mass-weighted distance, and give 1.33 eV to phonons, so the emission peaks at 3.44 eV. Of that relaxation, 0.42 eV is the correction for the cell's size, mostly for the ions' polarisation beyond it. The motion and its forces are only those within the cell. By the forces that set off that motion, the phonons' mean energy is 99 meV, and so the Huang–Rhys factor is 13. That makes the band 0.85 eV wide at half its height in the cold, and 0.87 eV at 300 K. The two states' parabolas cross 2.2 eV up, which is the classical barrier to capture without light. Any error in HSE06's gap passes into these energies.", "Where Zr has a partly filled d or f shell, its levels are less sure, since r²SCAN misplaces such a shell. At a charge of −1 the extra electrons spread widely from each of the search's usual starting structures that settled in PBEsol, whose conduction band lies too low. So four distorted starting structures were relaxed again at a k-point where that band lies 0.82 eV higher. The lowest structure that kept those electrons localised was relaxed in r²SCAN at the usual k-point, and kept them there too.", "At a charge of 0 the electron settles deeply on Zr, whose empty d levels r²SCAN may put far too low, so that charge's energy and levels aren't settled.", "These numbers aren't settled, and are only for information. With the Fermi level at the valence-band top, the formation energy came out at 1.76 eV at a charge of 0. A localised carrier's energy is from an orbital of the distorted cell without it, and moves with its band edge from r²SCAN to HSE06. Counted from the valence-band top, the runs put the level (+1/0) at 4.77 eV.", "With the Fermi level at the valence-band top, the formation energy is 9.33 eV at a charge of −1. By these runs that charge is never stable, and in a larger cell the defect may not keep it.", "H₂ and O₂ are taken as no richer than at 1000 K and 1 bar, and all else is at 0 K. With the Fermi level less than 3.01 eV above the valence-band top its energy is below zero, so it would form until it had pushed the Fermi level back.", "Only the nearest neighbours are listed, so longer bonds may be left out. HSE06 often makes so wide a gap too narrow, by a few tenths of an eV or, in the widest, by over 2 eV, so levels may lie further from one edge or both than is given, and one just inside the true gap may be missed. The edges' error also passes into the formation energies of charged states, and of those with a shallow or localised carrier."], "on_the_method": {"known_error": "Twenty donors' levels were 0.15 eV from measured ones on average, but the seven deeper than 0.1 eV were 0.4 off and the worst 1.4; formation energies were 0.5 eV off for Schottky and Frenkel pairs, nearly all in halides, and a like calculation of neutral oxygen vacancies was 0.8 eV off."}}, "run_times": {"this_property": ["Our DFT code, r²SCAN single point (76 atoms, 8 k-points): 34 s on 4 vCPUs (AMD EPYC).", "Our DFT code, HSE06 single point (76 atoms, 6 k-points): 3.7 min on 32 vCPUs (AMD EPYC).", "Our DFT code, r²SCAN single point with band energies (76 atoms, 45 k-points, bands at 4 k-points): 25 s on 16 vCPUs (AMD EPYC).", "Our DFT code, r²SCAN DFPT Γ-point phonons, permittivity and Born charges with their ground state (76 atoms, 8 k-points): 67 min on 16 vCPUs (AMD EPYC).", "pydefect, finite-size charge corrections, 17 runs: 2 to 7 s each on 4 vCPUs, summing to 60 s.", "Its runs, timed or not, include those on the perfect crystal, and any on an element, but not those behind its hull of competing phases."]}}